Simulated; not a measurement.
{"formula": "Cu5AuAl2", "space_group": "Pbam", "property": "electric field gradients and quadrupole couplings", "method": {"name": "r²SCAN", "program": "dft", "known_error": "These runs use's own PAW data, which differ from the ground state's."}, "notes": ["The gradients are for atoms at rest. Vzz is the tensor's principal value of largest size. A coupling is the size of eQVzz/h, for the isotope's tabulated quadrupole moment Q (Stone, IAEA, INDC(NDS)-0833, 2021). A site's number counts its element's sites in the structure's order.", "Spin–orbit coupling is left out, which can move the gradients at and beside Au. In our tests it moved some heavy elements' by next to nothing, and Bi's in Bi₂Se₃ by over half."], "caution": "Some of these results are doubtful; see the notes after them.", "values": {"sites": {"Cu1": {"Vzz_1e21_V_per_m2": -2.84, "asymmetry": 0.14, "isotope": "63Cu", "quadrupole_coupling_size_MHz": 15.1, "highest_NQR_line_MHz": 7.58}, "Cu2": {"Vzz_1e21_V_per_m2": -2.56, "asymmetry": 0.22, "isotope": "63Cu", "quadrupole_coupling_size_MHz": 13.6, "highest_NQR_line_MHz": 6.86}, "Cu3": {"Vzz_1e21_V_per_m2": -2.18, "asymmetry": 0.34, "isotope": "63Cu", "quadrupole_coupling_size_MHz": 11.6, "highest_NQR_line_MHz": 5.91}, "Au": {"Vzz_1e21_V_per_m2": -8.44, "asymmetry": 0.83, "Vzz_axis": "at 40° to its shortest bond (to Cu)", "isotope": "197Au", "quadrupole_coupling_size_MHz": 112, "highest_NQR_line_MHz": 61.8}, "Al": {"Vzz_1e21_V_per_m2": -0.27, "asymmetry": 0.17, "isotope": "27Al", "quadrupole_coupling_size_MHz": 0.948, "highest_NQR_line_MHz": 0.283}}}, "structure": {"cell": {"a": 5.305, "b": 10.6, "c": 3.669}, "sites": [["Cu", "2a", 0, 0, 0], ["Cu", "4g", 0, 0.2464, 0], ["Cu", "4h", 0.2382, 0.869, 0.5], ["Au", "2c", 0, 0.5, 0], ["Al", "4h", 0.2437, 0.1286, 0.5]], "relaxed_in": "r²SCAN", "starting_structure": "a calculated one from the Alexandria database"}, "ground_state": {"method": "r²SCAN", "program": "dft", "energy_above_hull_meV_per_atom": 21, "magnetic_order": "none"}, "notes_on_the_results": {"notes": ["By Löwdin's projections in the DFT code, Au's d orbitals hold 9.64 electrons, and dxy + dx²−y² − (dxz + dyz)/2 − dz² is −0.06, with z along the axis of Vzz. These counts move charge from anions to cations, so they compare only between sites with like neighbours, and to about 0.03 electron. A positive imbalance makes Vzz more positive, but uneven p orbitals, which aren't counted, often outweigh it.", "The gradient at Au is less sure than the known error says. Those of linear gold(I) were 11 to 38% too small, and those of square-planar gold(III) up to 1.9 mm/s off, most of all where the measured one is near zero.", "At Cu1, Cu2, Cu3 and Al, a coarser mesh of k-points may change the gradient by up to a quarter, or by 0.04 × 10²¹ V/m² where it is small.", "Where the asymmetry is near 1, Vzz's sign and axis say little."]}, "run_times": {"this_property": ["r²SCAN single point with electric field gradients (16 atoms, 900 k-points): 82 s on 4 vCPUs (Intel Xeon).", "r²SCAN single point with electric field gradients on a coarser k-mesh as a check (16 atoms, 420 k-points): 44 s on 4 vCPUs (Intel Xeon).", "r²SCAN single point (16 atoms, 420 k-points): 18 s on 16 vCPUs (AMD EPYC).", "Together these used 13 vCPU-minutes."]}}